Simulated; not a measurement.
{"formula": "Gd3Mg2Au3Al", "space_group": "Amm2", "property": "relaxed structure and formation energy", "method": {"name": "r²SCAN", "program": "our DFT code", "known_error": "On alloys and other crystals with few anions or none in our tests, it missed measured formation enthalpies by 0.05 eV per atom and volumes by 1.5% on average. Its competing phases and elements may have used any of our builds. Put on one zero, their energies agreed within 0.13 meV per atom in nine of ten, but about one magnetic run in fifty ended in another state."}, "notes": ["A learned potential took the relaxation's first steps, and DFT finished it. No distortion of lower symmetry was looked for, except any that an order of spins or orbitals brings, so the crystal may be unstable against one.", "The values with spin–orbit coupling rest on a further run, with no atom moved and the spins started along c. All the others leave it out. In our tests on six compounds, our DFT code and VASP differed by 0.01 eV per atom on average in the coupling's effect on the formation energy.", "The hull is built from a list of measured and predicted phases of these elements, in the same method. Most of those were relaxed by a learned potential and then loosely by DFT, which in a few left the potential's cell as it was.", "In our tests the cohesive energies of 22 transition metals missed by 0.4 eV per atom on average, and a compound carries its elements' errors in proportion.", "The states at the Fermi level are averaged over about 0.1 eV.", "A label such as Gd1 counts that element's sites, in the structure's order.", "Our list of phases has no other structure of this formula, so none was compared.", "r²SCAN can choose the wrong magnetic order in a metal."], "structure": {"cell": {"a": 4.104, "b": 13.126, "c": 7.503}, "sites": [["Gd", "2a", 0, 0, 0], ["Gd", "4d", 0, 0.2058, 0.3716], ["Mg", "4e", 0.5, 0.1201, 0.6985], ["Au", "2a", 0, 0, 0.5637], ["Au", "4e", 0.5, 0.1649, 0.0829], ["Al", "2b", 0.5, 0, 0.3337]], "relaxed_in": "r²SCAN", "before_relaxation": {"source": "a guess, made by putting other elements into another crystal's structure, and relaxing or resizing it with learned potentials", "space_group": "Amm2", "cell": {"a": 4.118, "b": 13.065, "c": 7.492}, "sites": [["Gd", "2a", 0, 0, 0], ["Gd", "4d", 0, 0.2044, 0.37], ["Mg", "4e", 0.5, 0.1197, 0.6971], ["Au", "2a", 0, 0, 0.5594], ["Au", "4e", 0.5, 0.1653, 0.0799], ["Al", "2b", 0.5, 0, 0.3336]]}}, "values": {"formation_energy_eV_per_atom": -0.738, "energy_above_hull_meV_per_atom": 0, "cohesive_energy_eV_per_atom": 4.0, "band_gap_eV": 0.0, "states_at_fermi_level_per_eV_per_atom": 0.63, "unenhanced_sommerfeld_coefficient_mJ_per_K2_per_mol_of_atoms": 1.48, "density_g_per_cm3": 9.35, "volume_Å3_per_atom": 22.45, "magnetic_order": "antiferromagnetic", "kind_of_order_is_decided_in_this_method": true, "net_moment_μB_per_formula_unit": 0.0, "formation_energy_with_spin_orbit_eV_per_atom": -0.77, "band_gap_with_spin_orbit_eV": 0.0, "states_at_fermi_level_with_spin_orbit_per_eV_per_atom": 0.6, "dimensions_of_bonding": 3, "is_polar": true, "nearest_neighbours_Å": {"Au–Al": 2.68, "Mg–Au": 2.78, "Gd–Au": 3.03}, "neighbours": {"Gd1": "5 Au (4 at 3.05 and 1 at 3.27 Å), 2 Al at 3.24 Å and 4 Mg at 3.44 Å", "Gd2": "5 Au (2 at 3.03, 1 at 3.06 and 2 at 3.10 Å), 4 Mg (2 at 3.33 and 2 at 3.39 Å) and 2 Al at 3.40 Å", "Mg": "4 Au (2 at 2.78, 1 at 2.94 and 1 at 2.95 Å), 1 Mg at 3.15 Å, 1 Al at 3.16 Å and 6 Gd (2 at 3.33, 2 at 3.39 and 2 at 3.44 Å)", "Au1": "2 Al at 2.68 Å, 4 Mg at 2.78 Å and 3 Gd (2 at 3.06 and 1 at 3.27 Å)", "Au2": "1 Al at 2.87 Å, 2 Mg at 2.94 and 2.95 Å and 6 Gd (2 at 3.03, 2 at 3.05 and 2 at 3.10 Å)", "Al": "4 Au (2 at 2.68 and 2 at 2.87 Å), 2 Mg at 3.16 Å and 6 Gd (2 at 3.24 and 4 at 3.40 Å)"}, "shortest_distances_of_other_pairs_Å": {"Gd–Gd": 3.88}, "lowest_mixture_of_other_formulas": [{"formula": "GdMgAu", "space_group": "P-62m", "share_of_atoms": 0.667, "formation_energy_eV_per_atom": -0.691, "structure_is_from": "the Materials Project"}, {"formula": "GdAuAl", "space_group": "Pnma", "share_of_atoms": 0.333, "formation_energy_eV_per_atom": -0.819, "structure_is_by_analogy": true}], "energy_above_that_mixture_meV_per_atom": -4}, "notes_on_the_results": {"notes": ["The formation energy is relative to ferromagnetic hcp Gd, hcp Mg, fcc Au and fcc Al.", "The relaxed crystal is itself among the listed phases, one built by analogy with a form of Ce₃Mg₂Au₃In."]}, "run_times": {"relaxation_and_ground_state": ["The learned potential PET-OMat, first guess at the structure, which DFT may not use (9 atoms): 11 s on 4 vCPUs (AMD EPYC).", "Our DFT code, r²SCAN single point, 12 runs (9 atoms, spin-polarised): from 13 s (54 k-points) to 21 s (150 k-points, light settings) on 4 vCPUs (AMD EPYC), summing to 3.6 min.", "Our DFT code, r²SCAN single point, 15 runs (spin-polarised): from 11 s (18 atoms, 75 k-points, light settings) to 40 s (36 atoms, 50 k-points, light settings) on 16 vCPUs (AMD EPYC), summing to 4.4 min.", "Our DFT code, r²SCAN relaxation, 5 runs (spin-polarised): from 26 s (18 atoms, 5×5×5 k-mesh, 2 steps) to 65 s (18 atoms, 5×5×5 k-mesh, 9 steps) on 16 vCPUs (AMD EPYC), summing to 3.6 min.", "Our DFT code, r²SCAN single point with band energies (18 atoms, 240 k-points, bands at 102 k-points, spin-polarised): 62 s on 16 vCPUs (AMD EPYC).", "Our DFT code, r²SCAN single point with density of states (18 atoms, 48 k-points, 384-point k-mesh for the density of states, spin-polarised): 36 s on 16 vCPUs (AMD EPYC).", "Our DFT code, r²SCAN+SOC single point with density of states (18 atoms, 48 k-points, 384-point k-mesh for the density of states): 61 s on 16 vCPUs (AMD EPYC).", "Together these used 3.1 vCPU-hours."]}}